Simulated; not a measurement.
{"formula": "CaY2Zn2", "space_group": "Cmcm", "property": "Bader charges", "method": {"name": "r²SCAN, with Bader's analysis of the density", "program": "our DFT code", "known_error": "In our tests on over 100 crystals, our DFT code's and VASP's mean charges of an element differed by 0.01 e in the median, and by about 0.3 e at most, in perchlorates, where our DFT code's match a calculation with all the electrons."}, "notes": ["Sites are numbered by element in the order of the structure's list, and are given only where an element's atoms differ by 0.05 e or more.", "A Bader charge is not an oxidation state: in a salt it's usually smaller, and in an alloy it also counts how the atoms share the space.", "Our own script averages the atoms' charges, and gives any maximum of the density on a bond between two like atoms of a non-metal or metalloid to those atoms.", "Electrons between the atoms, as in an electride, count as an atom's unless the density has a maximum there."], "values": {"mean_charges_e": {"Ca": 1.28, "Y": 0.91, "Zn": -1.54}, "charges_of_unlike_sites_e": {"Y1": 0.33, "Y2": 1.48, "Zn1": -1.69, "Zn2": -1.4}, "mean_basin_volumes_Å3": {"Ca": 15.7, "Y": 23.9, "Zn": 31.7}}, "structure": {"cell": {"a": 3.627, "b": 26.795, "c": 5.221}, "sites": [["Ca", "4c", 0, 0.1413, 0.25], ["Y", "4c", 0, 0.7711, 0.25], ["Y", "4c", 0, 0.953, 0.25], ["Zn", "4c", 0, 0.3597, 0.25], ["Zn", "4c", 0, 0.5436, 0.25]], "relaxed_in": "r²SCAN", "starting_structure": "a calculated one from the Alexandria database"}, "ground_state": {"method": "r²SCAN", "program": "our DFT code", "energy_above_hull_meV_per_atom": 73, "magnetic_order": "none"}, "run_times": {"this_property": ["Our DFT code, r²SCAN single point with Bader charges (10 atoms, 450 k-points): 14 s on 16 vCPUs (AMD EPYC)."]}}